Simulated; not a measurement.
{"material": "amorphous Si₅₀Zn₂₆Al₂₄ oxide", "family": "silicate glasses and oxynitrides", "design": {"base": "Si", "second": "Al", "second_percent": 24, "third": "Zn", "third_percent": 26, "fourth": null, "fourth_percent": 0, "nitrogen": 0}, "nominal_atomic_percent": {"Al": 9.16, "O": 61.83, "Si": 19.08, "Zn": 9.92}, "method": "One cell of this glass, which learned potentials quenched from the melt and DFT then relaxed. One cell's values scatter about the glass's. Springs kept the hot anions from pairing. So fast a quench leaves more disorder than a real glass has, and the composition may really crystallise or unmix. VASP then calculated the cells in r²SCAN+rVV10 at one k-point, without spin. A cell counts as relaxed if no force is over 0.15 eV/Å. A learned potential proposes how the ions follow a strain or a field, and directions in which it slides are pinned. That can leave one cell's modulus a fifth too high. The moduli are Voigt's averages, an upper bound. Neighbours are counted within 1.32 times the cation's usual distance to its three nearest anions, and their means are over the cations. The mean bond length averages each kind of bond's median. The formation energy is from the elements' crystals and molecules, whose runs had their own cutoff and k-meshes, with no correction. The electrons' responses are plain r²SCAN's. The spectrum is of independent electrons on a finer mesh, with the empty bands raised by HSE06's shift. Tauc's line is fitted where α is 30,000 to 200,000 per cm, and no gap is given where it ends well below the cells' lowest transitions. The index is at 633 nm, from ε∞ in a finite field, with that spectrum's dispersion.", "check_against_measurements": {"summary": "Against measurements on dense films and bulk glasses of oxides and oxynitrides, this method's mean error, and its root-mean-square error in a change, were: density 1% low and 5% (45 cases); Young's modulus 18% low and 21% (29 cases); index 1% high and 3% (34 cases); dielectric constant κ 3% low and 37% (76 cases); Tauc gap 13% low and 23% (31 cases, and 1 with no value). Over amorphous materials of all sorts, they were 1% high and 2% for 50 bond lengths, and 1% high and 13% for 53 coordination numbers. No formation energy or thermal conductivity was compared.", "properties": {"density": {"bar": "met", "least_change_taken_as_resolved": "12%"}, "Young's modulus": {"bar": "missed, with an error in a change of 21% (23% among films), against a bar of 11% and 64% for predicting no change", "least_change_taken_as_resolved": "26%"}, "refractive index": {"bar": "missed, with an error in a change of 4.1% among films, against a bar of 3.5% and 19% for predicting no change", "least_change_taken_as_resolved": "7%"}, "dielectric constant κ": {"bar": "missed, with an error in a change of 37% (45% among films), against a bar of 15% and 90% for predicting no change", "least_change_taken_as_resolved": "45%"}, "Tauc gap": {"bar": "missed, with an error in a change of 23%, against a bar of 9% and 39% for predicting no change", "least_change_taken_as_resolved": "26%"}, "mean bond length": {"bar": "missed, with an error in a change of 2.7% among films, against a bar of 2% and 22% for predicting no change", "least_change_taken_as_resolved": "4%"}, "mean coordination number": {"bar": "missed, with an error in a change of 13% (15% among films), against a bar of 10% and 69% for predicting no change", "least_change_taken_as_resolved": "17%"}}}, "atoms_in_the_cell": {"Al": 8, "O": 60, "Si": 19, "Zn": 10}, "density_g_per_cm3": 3.052, "youngs_modulus_gpa": 77.345, "mean_coordination": 4.081, "mean_bond_length_angstrom": 1.755, "formation_energy_ev_per_atom": -2.719, "static_dielectric_constant": 6.309, "refractive_index": 1.598, "tauc_gap_ev": 4.537, "bulk_modulus_gpa": 51.789, "shear_modulus_gpa": 30.911, "electronic_dielectric_constant": 2.517, "hse06_gap_between_levels_at_gamma_ev": 4.964, "failures": [], "structure_from_the_learned_potential": {"cubic_cell_side_angstrom": 10.944, "positions_angstrom": {"Al": [[10.905, 1.147, 4.768], [3.24, 6.604, 9.837], [5.236, 1.531, 9.424], [5.387, 6.864, 5.802], [0.54, 7.413, 2.496], [0.428, 2.507, 7.81], [10.522, 8.281, 8.008], [9.221, 4.338, 9.262]], "O": [[2.105, 3.144, 7.702], [7.624, 3.832, 5.928], [3.796, 9.923, 4.432], [5.059, 4.872, 2.276], [9.771, 7.292, 3.095], [0.746, 5.823, 1.786], [10.327, 0.909, 7.924], [6.794, 7.726, 9.512], [3.084, 5.346, 8.599], [9.374, 0.688, 5.431], [10.161, 3.828, 7.853], [2.411, 9.511, 10.725], [4.102, 6.238, 0.289], [5.875, 1.318, 7.701], [3.403, 1.158, 5.898], [0.336, 8.474, 1.105], [4.368, 3.052, 9.334], [5.953, 7.354, 1.882], [7.765, 5.205, 8.754], [6.124, 10.797, 5.445], [7.718, 9.13, 1.006], [1.264, 8.067, 3.92], [5.941, 9.853, 2.843], [5.596, 5.331, 4.995], [0.811, 2.063, 9.631], [3.624, 6.856, 5.779], [3.579, 6.771, 2.881], [10.201, 5.342, 10.336], [0.385, 2.473, 5.887], [0.891, 7.65, 7.048], [0.061, 0.892, 0.746], [7.851, 5.726, 4.01], [1.604, 7.155, 10.031], [9.905, 10.535, 2.83], [2.427, 2.197, 0.897], [6.294, 7.042, 7.342], [8.794, 2.897, 10.136], [9.049, 7.391, 8.105], [9.252, 5.016, 1.859], [10.156, 9.514, 6.772], [2.669, 1.249, 3.387], [4.759, 2.286, 2.091], [6.622, 3.331, 3.589], [8.563, 1.509, 1.424], [0.273, 3.5, 1.0], [4.385, 3.846, 6.828], [6.876, 3.47, 0.96], [4.094, 7.774, 8.81], [7.941, 10.716, 7.445], [0.063, 9.228, 9.507], [10.247, 4.843, 4.312], [4.126, 0.266, 9.778], [10.683, 1.974, 3.192], [6.642, 1.372, 10.427], [5.636, 9.607, 7.79], [5.11, 9.214, 0.311], [5.771, 8.254, 4.888], [3.69, 10.923, 1.474], [1.234, 10.798, 4.967], [2.376, 4.0, 4.246]], "Si": [[3.512, 3.796, 8.206], [1.117, 8.552, 10.631], [6.231, 8.916, 1.481], [4.678, 6.378, 1.75], [2.804, 0.312, 4.72], [10.582, 5.013, 0.894], [9.423, 0.022, 6.866], [5.839, 3.466, 2.164], [0.949, 2.231, 0.272], [7.648, 6.758, 8.483], [7.734, 2.283, 0.219], [6.381, 10.846, 7.058], [6.955, 4.531, 4.613], [9.945, 0.98, 2.071], [3.856, 10.213, 0.034], [3.394, 1.46, 1.964], [5.495, 9.732, 4.38], [5.592, 8.171, 8.506], [9.298, 5.739, 3.314]], "Zn": [[2.639, 2.901, 5.766], [6.095, 3.052, 6.838], [3.118, 8.029, 4.244], [10.8, 0.236, 9.682], [3.724, 5.241, 4.159], [0.724, 3.794, 3.387], [0.567, 8.892, 5.461], [2.407, 6.615, 7.219], [9.747, 3.886, 5.965], [9.192, 8.977, 2.07]]}}, "structure_relaxed_by_dft": {"cubic_cell_side_angstrom": 10.874, "positions_angstrom": {"Al": [[10.833, 1.126, 4.727], [3.199, 6.563, 9.783], [5.18, 1.515, 9.369], [5.367, 6.825, 5.738], [0.54, 7.372, 2.493], [0.432, 2.484, 7.748], [10.421, 8.186, 7.947], [9.135, 4.281, 9.193]], "O": [[2.1, 3.111, 7.65], [7.614, 3.816, 5.913], [3.81, 9.88, 4.399], [5.064, 4.844, 2.26], [9.709, 7.273, 3.09], [0.731, 5.784, 1.773], [10.289, 0.886, 7.857], [6.715, 7.657, 9.468], [3.041, 5.313, 8.559], [9.294, 0.685, 5.385], [10.097, 3.8, 7.803], [2.365, 9.433, 10.653], [4.12, 6.197, 0.261], [5.833, 1.346, 7.665], [3.405, 1.144, 5.911], [0.291, 8.43, 1.108], [4.349, 3.051, 9.315], [5.971, 7.32, 1.854], [7.641, 5.105, 8.703], [6.123, 10.763, 5.401], [7.701, 9.106, 0.928], [1.272, 8.013, 3.902], [5.94, 9.823, 2.791], [5.558, 5.273, 4.971], [0.828, 2.05, 9.559], [3.611, 6.83, 5.712], [3.573, 6.762, 2.825], [10.075, 5.326, 10.258], [0.387, 2.447, 5.84], [0.881, 7.588, 7.005], [0.075, 0.869, 0.742], [7.795, 5.722, 4.017], [1.556, 7.073, 9.998], [9.876, 10.449, 2.847], [2.411, 2.225, 0.922], [6.229, 6.989, 7.296], [8.747, 2.816, 10.045], [8.961, 7.277, 8.043], [9.16, 5.001, 1.857], [10.041, 9.418, 6.718], [2.651, 1.258, 3.399], [4.755, 2.252, 2.097], [6.64, 3.295, 3.559], [8.503, 1.456, 1.417], [0.228, 3.478, 0.976], [4.376, 3.851, 6.805], [6.85, 3.434, 0.923], [4.016, 7.737, 8.735], [7.885, 10.665, 7.439], [0.015, 9.142, 9.439], [10.202, 4.834, 4.29], [4.043, 0.272, 9.699], [10.621, 1.972, 3.165], [6.573, 1.303, 10.375], [5.581, 9.561, 7.735], [5.067, 9.161, 0.286], [5.789, 8.214, 4.841], [3.626, 10.847, 1.473], [1.232, 10.715, 4.958], [2.371, 3.978, 4.204]], "Si": [[3.489, 3.777, 8.172], [1.066, 8.482, 10.561], [6.22, 8.883, 1.433], [4.691, 6.344, 1.723], [2.798, 0.311, 4.726], [10.48, 4.992, 0.88], [9.352, 0.016, 6.82], [5.837, 3.434, 2.148], [0.944, 2.223, 0.268], [7.552, 6.669, 8.437], [7.682, 2.217, 0.206], [6.335, 10.807, 7.019], [6.928, 4.493, 4.597], [9.891, 0.956, 2.066], [3.798, 10.148, 0.029], [3.372, 1.461, 1.974], [5.507, 9.694, 4.334], [5.526, 8.128, 8.454], [9.234, 5.725, 3.312]], "Zn": [[2.652, 2.893, 5.723], [6.107, 3.118, 6.892], [3.123, 8.024, 4.189], [10.732, 0.225, 9.621], [3.687, 5.242, 4.133], [0.727, 3.777, 3.34], [0.54, 8.818, 5.431], [2.421, 6.592, 7.172], [9.7, 3.853, 5.916], [9.156, 8.919, 2.019]]}}, "run_times": ["melt and quench on the learned potential PET-MAD-S 1.6 (with VASP's single points, to correct its pressure), 6 runs (97 to 102 atoms): 6,044 to 9,189 s each on 4 vCPUs (AMD EPYC).", "r²SCAN+rVV10 relaxation in VASP, 6 runs (97 to 102 atoms): 634 to 2,244 s each on 16 vCPUs (AMD EPYC, Intel Xeon).", "r²SCAN response to a field in VASP, 4 runs (97 to 102 atoms): 559 to 1,742 s each on 16 vCPUs (AMD EPYC, Intel Xeon).", "r²SCAN+rVV10 force constants in VASP, 4 runs (97 to 102 atoms): 885 to 1,335 s each on 16 vCPUs (AMD EPYC, Intel Xeon).", "r²SCAN+rVV10 elastic constants in VASP, 6 runs (97 to 102 atoms): 1,580 to 2,166 s each on 16 vCPUs (AMD EPYC, Intel Xeon).", "HSE06 levels in VASP, 4 runs (97 to 102 atoms): 112 to 243 s each on 16 vCPUs (AMD EPYC, Intel Xeon).", "r²SCAN optical spectrum in VASP, 4 runs (97 to 102 atoms): 520 to 1,385 s each on 16 vCPUs (AMD EPYC)."]}